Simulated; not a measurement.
{"formula": "Mg3In6Ga2", "space_group": "I4/mmm", "property": "plasma frequency and Fermi velocity", "method": {"name": "r²SCAN", "program": "The DFT code and BoltzTraP2 26.3.1", "known_error": "In our tests on 28 metals, its plasma frequencies missed the measured ones by 13% in the median and were mostly too high, most of all in the magnets Fe and FeSn, at 1.7 and 2.6 times the measured."}, "notes": ["BoltzTraP2 interpolated the bands from 513 irreducible k-points. The sums over the Fermi surface are at 300 K, without spin–orbit coupling. The plasma frequency is Drude's, unscreened. All electrons are taken to have one mean free path λ, which isn't calculated. Correlations that make electrons heavier are left out."], "values": {"plasma_frequency_eV": 5.77, "rms_fermi_velocity_1e5_m_per_s": 10.0, "resistivity_times_mean_free_path_1e-16_ohm_m2": 15.5, "lowest_plasma_frequency_eV": 3.86, "highest_plasma_frequency_eV": 6.52, "resistivity_times_mean_free_path_along_best_axis_1e-16_ohm_m2": 12.4, "resistivity_times_mean_free_path_along_worst_axis_1e-16_ohm_m2": 31.6}, "structure": {"cell": {"a": 4.308, "c": 28.829}, "sites": [["Mg", "2a", 0, 0, 0], ["Mg", "4e", 0, 0, 0.162], ["In", "4e", 0, 0, 0.2646], ["In", "8g", 0, 0.5, 0.0758], ["Ga", "4e", 0, 0, 0.3572]], "relaxed_in": "r²SCAN", "starting_structure": "a calculated one from the Alexandria database"}, "ground_state": {"method": "r²SCAN", "program": "dft", "energy_above_hull_meV_per_atom": 82, "magnetic_order": "none"}, "notes_on_the_results": {"notes": ["The plasma frequency is 6.52 eV in the ab plane and 3.86 along c, with a root mean square of 5.77. On their own k-mesh, these sums have 0.31 states per eV and atom at the Fermi level.", "The resistivity times λ is 12.4 × 10⁻¹⁶ Ω m² in the ab plane and 31.6 along c, with a harmonic mean of 15.5."]}, "run_times": {"this_property": ["r²SCAN single point with band energies (11 atoms, 243 k-points, bands at 40 k-points): 31 s on 4 vCPUs (Intel Xeon).", "r²SCAN single point with band energies, 6 runs (11 atoms, 243 k-points): from 8 s (bands at 108 k-points) to 25 s (bands at 513 k-points) on 16 vCPUs, summing to 1.7 min.", "BoltzTraP2, band interpolation and Boltzmann transport, 4 runs (11 atoms): from 10 s (8 bands, 40 irreducible k-points) to 18 s (9 bands, 513 irreducible k-points) on 4 vCPUs (AMD EPYC), summing to 55 s.", "Together these used 33 vCPU-minutes."]}}